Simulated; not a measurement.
{"subject": "A step of wet etching: the Si–O bond of Si(CF₃)(OH)₂–OSiH₃, attacked in water by HF₂⁻, with 3 further water molecules", "context": "The cluster is a free molecule that stands for one site of a low-k film or a silane's monolayer, with no lattice to hold it. The etchant is met in buffered and dilute HF. Clusters and etchants are crossed systematically, so this needn't be a workable etch, and one step's rate isn't a film's etch rate.", "cluster_smiles": "O[Si:1](O)(C(F)(F)F)[O:2][SiH3]", "etchant_smiles": "[F-:3].F", "numbered_atoms": "1 is the centre, 2 leaves it, and 3 or an atom like it attacks. Protons on N, O, S and halogens are free to move, so the names are of the starting forms.", "total_charge": -1, "method": {"search": "A learned potential (OrbMol-v2), with a correction for the solvent that we fitted to DFT, searched at random for the complexes, intermediates and saddles, with protons passing directly or by way of the other molecules. It kept only paths on which the named etchant breaks the named bond, though a water may bind the centre too, and which leave the cluster's other bonds whole. So an attack by another of the molecules, on another bond or on a capping group may be faster. Most of that search ran on a quicker network that we taught to copy the potential, which then refined the lowest. All structures are closed shells, so no path by way of radicals, or of the solid's own electrons and holes, was searched.", "structures_and_vibrations": "B3LYP-D4 in PySCF, in a C-PCM continuum of water with SMD's radii (but at least 2 Å for metals), then converged the lowest candidates, followed each saddle downhill to both its ends by relaxations in short steps, and gave the vibrations, by differences of its forces. Its basis is def2-SVP on H to F, and def2-TZVP on heavier atoms without the main groups' f functions, with diffuse functions on N, chalcogens and halogens. Every structure, vibration and energy here is from DFT or beyond. ", "energies": "Final energies are single points by PySCF, in the def2-TZVPD basis with density fitting, in SMD's continuum of water at 25 °C, with SMD18's radii for Br and I and at least 2 Å for each metal. Elements past Kr have def2's scalar-relativistic core potentials, and there is no other relativity, no spin–orbit coupling and no counterpoise correction. The second continuum is C-PCM, with 1.2 times the van der Waals radii (1.32 Å for H, and at least 2.4 Å for metals) and no surface tensions. The values in a vacuum are on the same structures. There most ions with two or more negative charges don't bind their last electrons, which only the basis holds in. CCSD(T) is a composite estimate of its basis limit in a vacuum, with ωB97M-V's solvation energy added: Hartree–Fock in quadruple zeta, MP2's correlation extrapolated from triple and quadruple zeta (both by PySCF), and Psi4's DLPNO-CCSD(T) less its local MP2 in triple zeta, with its normal cut-offs, but for a tight one on pairs and looser ones on triples. The bases are jun-cc-pV(n+d)Z for H, B to F and Al to Cl, cc-pwCVnZ for the d block, and aug-cc-pwCVnZ less its highest diffuse shell for the heavier p block, with core potentials from Cu on. The d block's outer cores and the heavier p block's d shells are correlated, and other cores are frozen. On 14 small reactions of ours, the local approximation was 0.014 eV (0.6% of their mean size) from canonical CCSD(T) on average, and at most 0.04 eV (3%), and bound every complex a little too weakly.", "charges_and_bond_orders": "Charges, Wiberg's bond orders (both in intrinsic atomic orbitals) and frontier levels are ωB97M-V's in SMD. Atoms are numbered by their lines in that point's own structure, and angles are in degrees.", "free_energies": "A free energy adds to each method's energy the zero-point and thermal terms of a rigid rotor and harmonic oscillator, with Grimme's free-rotor entropy for soft modes, at 1 mol/L. Each state is the lowest arrangement that was found for it, with no symmetry number or entropy of conformers, so values are for one bond. Changes of conformer and of hydrogen bonds, the moves of protons away from an intermediate's centre or within the reactants' and products' complexes, and a metal's uptake of water are all taken to be fast.", "barriers_and_rates": "The barrier is the largest rise in free energy along the path, from the separate reactants, their complex, or any intermediate that is reached before that rise's top. B3LYP-D4, with estimated thermal terms, judges which minima off the path are so reached. But where such a minimum seemed deep enough to raise the barrier, and its way in lay within about 30 kJ/mol of that top, ωB97M-V at 25 °C settles it for all methods. Every method's barrier is along the path that is lowest by ωB97M-V, which needn't be its own lowest. Rates are Eyring's, with no tunnelling or recrossing. The continuum is that of pure water at 25 °C at every temperature, which is a rough stand-in for a hot or concentrated bath, and its own entropy is counted in the energy. Bringing molecules together costs a gas's entropy here, so a barrier from the separate reactants probably grows too fast with temperature, by roughly 15 kJ/mol in 100 K, and these rates give no reliable activation energy."}, "known_errors": "These calculations missed their check against measurements, in every method. On 31 measured rates of molecules in water, ωB97M-V's barriers are 13 kJ/mol (17%) off on average, which is over a hundredfold in rate. It orders 49 of 53 clearly different pairs of molecules' rates rightly, but its differences are about as far off as the measured ones are large. Against 19 etch rates of Si, Ge and their compounds, each taken as one site's barrier, it's 27 kJ/mol (30%) off, and orders only 16 of 21 clear pairs rightly, so it doesn't predict selectivities. Its 22 activation energies are 30 kJ/mol (51%) too low on average. No molecule tested an oxidation, fluoride's attack on Si, or any bond of Si or Ge but Si–O, and nothing tested HfO₂, ZrO₂, a low-k film or any III–V compound but AlN. For Si–O bonds, ωB97M-V's barriers are 13 kJ/mol (19%) too high on average for four methylsiloxanes with H₃O⁺ and OH⁻, but 30 (30%) too low against six etch rates of silica. In our own tests, three new searches in place of the one, with an earlier and less thorough way of following them up, moved 102 barriers by 4 kJ/mol (6%) on average, 13 of them by over 10, and by at most 26. Converging and vibrating the structures again in a triple-zeta basis on every atom moved 21 smaller cases' barriers by 1.2 kJ/mol (1.4%) on average, and by at most 4. The forces leave out the grid's response. Adding it, on a finer grid, moved 34 structures' free energies by 0.3 kJ/mol on average (0.4% of a typical barrier), and by at most 3.", "separate_reactants": {"about": "The zero of every level is the cluster alone at 1 mol/L, and the etchant together with its waters at 1 mol/L, each in the continuum. The etchant's waters are arranged as in a further search, for forms with fewer hydrogen bonds, whose softer vibrations lower the free energy. ", "cluster": {"centre": "Si2", "centre's_charge": 1.84, "centre's_neighbours": [{"atoms": "Si2–O4", "group": "O(Si), which leaves", "length_ang": 1.6, "bond_order": 0.76, "charge": -1.01, "hydrogen_bonds_accepted": 0}, {"atoms": "Si2–O1", "group": "OH", "length_ang": 1.621, "bond_order": 0.77, "charge": -0.91, "hydrogen_bonds_accepted": 0, "angle_from_the_leaving_atom": 110}, {"atoms": "Si2–O3", "group": "OH", "length_ang": 1.622, "bond_order": 0.77, "charge": -0.9, "hydrogen_bonds_accepted": 0, "angle_from_the_leaving_atom": 115}, {"atoms": "Si2–C6", "group": "C(F)(F)(F)", "length_ang": 1.93, "bond_order": 0.66, "charge": 0.55, "angle_from_the_leaving_atom": 106}], "highest_filled_eV": -11.307, "lowest_empty_eV": 0.701, "imaginary_modes_counted_as_real_per_cm": ["12i"]}, "etchant_with_its_waters": {"molecules": "HF₂⁻ + 3 H₂O", "highest_filled_eV": -11.33, "imaginary_modes_counted_as_real_per_cm": ["52i"]}}, "mechanism": "associative: the centre takes a new group, and the bond breaks afterwards", "lowest_path_found": [{"point": "the reactants' complex", "molecules": "Si₂CH₅O₃F₃ + HF₂⁻ + 3 H₂O", "free_energy_at_25_C_kJ_per_mol": {"ωB97M-V": 13.2, "PBE0-D3(BJ)": 6.7, "r²SCAN-D4": 1.1, "LC-ωPBE-D3(BJ)": 18.2, "ωB97M-V in C-PCM": 5.9}, "energy_without_thermal_terms_by_ωB97M-V_kJ_per_mol": -64.3, "centre": "Si2", "centre's_charge": 1.81, "centre's_neighbours": [{"atoms": "Si2–O8", "group": "O(Si), which leaves", "length_ang": 1.614, "bond_order": 0.74, "charge": -1.02, "hydrogen_bonds_accepted": 0}, {"atoms": "Si2–O1", "group": "OH", "length_ang": 1.613, "bond_order": 0.8, "charge": -0.94, "hydrogen_bonds_accepted": 0, "angle_from_the_leaving_atom": 110}, {"atoms": "Si2–O3", "group": "OH", "length_ang": 1.61, "bond_order": 0.81, "charge": -0.94, "hydrogen_bonds_accepted": 0, "angle_from_the_leaving_atom": 109}, {"atoms": "Si2–C4", "group": "C(F)(F)(F)", "length_ang": 1.934, "bond_order": 0.65, "charge": 0.54, "angle_from_the_leaving_atom": 104}]}, {"point": "saddle 1", "what": "Between the two ends of its descents, Si2–F10 forms.", "unstable_mode_per_cm": "132i", "that_mode_mostly_changes": ["Si2–F10"], "free_energy_at_25_C_kJ_per_mol": {"ωB97M-V": 20.6, "PBE0-D3(BJ)": 28.8, "r²SCAN-D4": 16.2, "LC-ωPBE-D3(BJ)": 34.6, "ωB97M-V in C-PCM": 15.0}, "energy_without_thermal_terms_by_ωB97M-V_kJ_per_mol": -63.6, "centre": "Si2", "centre's_charge": 1.76, "centre's_neighbours": [{"atoms": "Si2–O8", "group": "O(Si), which leaves", "length_ang": 1.637, "bond_order": 0.69, "charge": -1.02, "hydrogen_bonds_accepted": 0}, {"atoms": "Si2–O1", "group": "OH", "length_ang": 1.637, "bond_order": 0.76, "charge": -0.92, "hydrogen_bonds_accepted": 0, "angle_from_the_leaving_atom": 118}, {"atoms": "Si2–O3", "group": "OH", "length_ang": 1.627, "bond_order": 0.78, "charge": -0.93, "hydrogen_bonds_accepted": 0, "angle_from_the_leaving_atom": 118}, {"atoms": "Si2–C4", "group": "C(F)(F)(F)", "length_ang": 1.953, "bond_order": 0.64, "charge": 0.56, "angle_from_the_leaving_atom": 96}, {"atoms": "Si2–F10", "group": "F", "length_ang": 2.22, "bond_order": 0.2, "charge": -0.59, "hydrogen_bonds_accepted": 2, "angle_from_the_leaving_atom": 82}]}, {"point": "intermediate 1", "what": "an adduct", "molecules": "Si₂CH₅O₃F₄⁻ + HF + 3 H₂O", "free_energy_at_25_C_kJ_per_mol": {"ωB97M-V": -8.7, "PBE0-D3(BJ)": -2.4, "r²SCAN-D4": -14.5, "LC-ωPBE-D3(BJ)": 1.9, "ωB97M-V in C-PCM": -8.3}, "energy_without_thermal_terms_by_ωB97M-V_kJ_per_mol": -94.7, "centre": "Si2", "centre's_charge": 1.77, "centre's_neighbours": [{"atoms": "Si2–O8", "group": "O(Si), which leaves", "length_ang": 1.662, "bond_order": 0.67, "charge": -1.02, "hydrogen_bonds_accepted": 0}, {"atoms": "Si2–O1", "group": "OH", "length_ang": 1.683, "bond_order": 0.67, "charge": -0.88, "hydrogen_bonds_accepted": 1, "angle_from_the_leaving_atom": 120}, {"atoms": "Si2–O3", "group": "OH", "length_ang": 1.686, "bond_order": 0.67, "charge": -0.88, "hydrogen_bonds_accepted": 1, "angle_from_the_leaving_atom": 120}, {"atoms": "Si2–C4", "group": "C(F)(F)(F)", "length_ang": 1.989, "bond_order": 0.6, "charge": 0.55, "angle_from_the_leaving_atom": 90}, {"atoms": "Si2–F10", "group": "F", "length_ang": 1.75, "bond_order": 0.46, "charge": -0.62, "hydrogen_bonds_accepted": 1, "angle_from_the_leaving_atom": 91}]}, {"point": "saddle 2", "what": "Between the two ends of its descents, H20 moves from F10 to O8.", "unstable_mode_per_cm": "7, which isn't imaginary", "that_mode_mostly_changes": ["F10–H20", "O8–H20"], "free_energy_at_25_C_kJ_per_mol": {"ωB97M-V": 14.6, "PBE0-D3(BJ)": 21.4, "r²SCAN-D4": 6.5, "LC-ωPBE-D3(BJ)": 25.5, "ωB97M-V in C-PCM": 12.2}, "energy_without_thermal_terms_by_ωB97M-V_kJ_per_mol": -69.7, "note": "By ωB97M-V, with the thermal terms, it lies under a neighbouring minimum, and so is no barrier from that side.", "centre": "Si2", "centre's_charge": 1.78, "centre's_neighbours": [{"atoms": "Si2–O8", "group": "OH(Si), which leaves", "length_ang": 1.88, "bond_order": 0.42, "charge": -0.89, "hydrogen_bonds_accepted": 0}, {"atoms": "Si2–O1", "group": "OH", "length_ang": 1.646, "bond_order": 0.75, "charge": -0.93, "hydrogen_bonds_accepted": 0, "angle_from_the_leaving_atom": 92}, {"atoms": "Si2–O3", "group": "OH", "length_ang": 1.646, "bond_order": 0.75, "charge": -0.94, "hydrogen_bonds_accepted": 0, "angle_from_the_leaving_atom": 92}, {"atoms": "Si2–C4", "group": "C(F)(F)(F)", "length_ang": 1.983, "bond_order": 0.62, "charge": 0.55, "angle_from_the_leaving_atom": 174}, {"atoms": "Si2–F11", "group": "F", "length_ang": 1.657, "bond_order": 0.54, "charge": -0.6, "hydrogen_bonds_accepted": 0, "angle_from_the_leaving_atom": 85}], "other_changing_bonds": [{"atoms": "O8–H20", "length_ang": 1.145, "bond_order": 0.48}, {"atoms": "F10–H20", "length_ang": 1.209, "bond_order": 0.34}]}, {"point": "intermediate 2", "what": "an adduct", "molecules": "Si₂CH₆O₃F₄ + F⁻ + 3 H₂O", "free_energy_at_25_C_kJ_per_mol": {"ωB97M-V": 18.6, "PBE0-D3(BJ)": 28.9, "r²SCAN-D4": 11.3, "LC-ωPBE-D3(BJ)": 30.6, "ωB97M-V in C-PCM": 21.0}, "energy_without_thermal_terms_by_ωB97M-V_kJ_per_mol": -71.2, "centre": "Si2", "centre's_charge": 1.77, "centre's_neighbours": [{"atoms": "Si2–O8", "group": "OH(Si), which leaves", "length_ang": 1.923, "bond_order": 0.38, "charge": -0.86, "hydrogen_bonds_accepted": 0}, {"atoms": "Si2–O1", "group": "OH", "length_ang": 1.645, "bond_order": 0.74, "charge": -0.92, "hydrogen_bonds_accepted": 0, "angle_from_the_leaving_atom": 91}, {"atoms": "Si2–O3", "group": "OH", "length_ang": 1.641, "bond_order": 0.76, "charge": -0.93, "hydrogen_bonds_accepted": 0, "angle_from_the_leaving_atom": 91}, {"atoms": "Si2–C4", "group": "C(F)(F)(F)", "length_ang": 1.973, "bond_order": 0.63, "charge": 0.56, "angle_from_the_leaving_atom": 175}, {"atoms": "Si2–F11", "group": "F", "length_ang": 1.648, "bond_order": 0.55, "charge": -0.59, "hydrogen_bonds_accepted": 0, "angle_from_the_leaving_atom": 84}]}, {"point": "saddle 3", "what": "Between the two ends of its descents, Si2–O8 breaks.", "unstable_mode_per_cm": "122i", "that_mode_mostly_changes": ["Si2–O8"], "free_energy_at_25_C_kJ_per_mol": {"ωB97M-V": 23.4, "PBE0-D3(BJ)": 29.2, "r²SCAN-D4": 16.1, "LC-ωPBE-D3(BJ)": 35.4, "ωB97M-V in C-PCM": 23.8}, "energy_without_thermal_terms_by_ωB97M-V_kJ_per_mol": -59.9, "centre": "Si2", "centre's_charge": 1.79, "centre's_neighbours": [{"atoms": "Si2–O8", "group": "OH(Si), which leaves", "length_ang": 2.277, "bond_order": 0.21, "charge": -0.87, "hydrogen_bonds_accepted": 0}, {"atoms": "Si2–O1", "group": "OH", "length_ang": 1.616, "bond_order": 0.81, "charge": -0.93, "hydrogen_bonds_accepted": 0, "angle_from_the_leaving_atom": 86}, {"atoms": "Si2–O3", "group": "OH", "length_ang": 1.616, "bond_order": 0.8, "charge": -0.93, "hydrogen_bonds_accepted": 0, "angle_from_the_leaving_atom": 86}, {"atoms": "Si2–C4", "group": "C(F)(F)(F)", "length_ang": 1.949, "bond_order": 0.66, "charge": 0.56, "angle_from_the_leaving_atom": 172}, {"atoms": "Si2–F11", "group": "F", "length_ang": 1.628, "bond_order": 0.57, "charge": -0.58, "hydrogen_bonds_accepted": 0, "angle_from_the_leaving_atom": 78}]}, {"point": "the products' complex", "molecules": "SiCH₂O₂F₅⁻ + SiH₄O + 3 H₂O", "free_energy_at_25_C_kJ_per_mol": {"ωB97M-V": -20.5, "PBE0-D3(BJ)": -9.9, "r²SCAN-D4": -24.5, "LC-ωPBE-D3(BJ)": -4.0, "ωB97M-V in C-PCM": -21.0}, "energy_without_thermal_terms_by_ωB97M-V_kJ_per_mol": -111.0, "centre": "Si2", "centre's_charge": 1.83, "centre's_neighbours": [{"atoms": "Si2–O8", "group": "OH(Si), which leaves", "length_ang": 3.801, "bond_order": 0, "charge": -0.9, "hydrogen_bonds_accepted": 1}, {"atoms": "Si2–O1", "group": "OH", "length_ang": 1.666, "bond_order": 0.71, "charge": -0.92, "hydrogen_bonds_accepted": 0}, {"atoms": "Si2–O3", "group": "OH", "length_ang": 1.665, "bond_order": 0.69, "charge": -0.9, "hydrogen_bonds_accepted": 1}, {"atoms": "Si2–C4", "group": "C(F)(F)(F)", "length_ang": 1.989, "bond_order": 0.6, "charge": 0.54}, {"atoms": "Si2–F10", "group": "F", "length_ang": 1.652, "bond_order": 0.56, "charge": -0.61, "hydrogen_bonds_accepted": 0}, {"atoms": "Si2–F11", "group": "F", "length_ang": 1.73, "bond_order": 0.48, "charge": -0.62, "hydrogen_bonds_accepted": 1}]}], "barrier": {"at_25_C_kJ_per_mol": {"ωB97M-V": 32.1, "PBE0-D3(BJ)": 31.6, "r²SCAN-D4": 30.6, "LC-ωPBE-D3(BJ)": 35.4, "ωB97M-V in C-PCM": 32.2}, "range_over_the_methods_kJ_per_mol": 4.8, "that_range_as_percent_of_ωB97M-V's_barrier": 15, "by_ωB97M-V_it_runs": "from intermediate 1 to saddle 3", "its_parts_by_ωB97M-V_kJ_per_mol": {"energy_in_a_vacuum": 37.2, "the_continuum": -2.5, "zero_point_energy": -1.3, "thermal_enthalpy": -0.2, "minus_T_times_entropy": -1.1}, "the_same_rise_by_the_structures'_B3LYP-D4_kJ_per_mol": 29.2}, "rates": [{"celsius": 25, "barrier_by_ωB97M-V_kJ_per_mol": 32.1, "log10_of_the_rate_per_second_with_1_mol_per_L_of_etchant": {"ωB97M-V": 7.2, "PBE0-D3(BJ)": 7.3, "r²SCAN-D4": 7.4, "LC-ωPBE-D3(BJ)": 6.6, "ωB97M-V in C-PCM": 7.2}, "log10_of_the_dilute_rate_constant_from_the_separate_reactants_by_ωB97M-V_L_per_mol_s": 8.7}, {"celsius": 80, "barrier_by_ωB97M-V_kJ_per_mol": 36.0, "log10_of_the_rate_per_second_with_1_mol_per_L_of_etchant": {"ωB97M-V": 7.5, "PBE0-D3(BJ)": 6.7, "r²SCAN-D4": 8.4, "LC-ωPBE-D3(BJ)": 5.8, "ωB97M-V in C-PCM": 7.5}}], "net_reaction": {"about": "That bond's reaction with the neutral reagent, between separate molecules in the continuum with no explicit water, each at 1 mol/L but for water, which is pure. Against eight measured equilibria, ωB97M-V's net reactions are 28 kJ/mol (109%) too favourable for the four in which HF replaces a borate's OH, and 6 (47%) off on average for the rest. Against the NBS tables (Wagman et al., J. Phys. Chem. Ref. Data 11, Suppl. 2, 1982), ωB97M-V in SMD hydrates a lone HF 14 kJ/mol (43%) too weakly, and a water 4 kJ/mol (16%) too strongly, which by itself makes the side with HF too high.", "smiles": "F + O[Si](O)(O[SiH3])C(F)(F)F >> O[SiH3] + O[Si](O)(F)C(F)(F)F", "free_energy_at_25_C_kJ_per_mol": {"ωB97M-V": -20.2, "PBE0-D3(BJ)": -18.9, "r²SCAN-D4": -23.5, "LC-ωPBE-D3(BJ)": -17.0, "CCSD(T)": -18.1, "ωB97M-V in C-PCM": -17.0}, "energy_without_thermal_terms_by_ωB97M-V_kJ_per_mol": -14.7}, "other_saddles_or_held_points": {"about": "These are the structures' own B3LYP-D4 energies, with no thermal terms, above the reactants' complex. None is on the paths above.", "list": [{"between": ["the products' complex", "intermediate 1"], "is_a_saddle": true, "energy_kJ_per_mol": 34.5, "changing_bonds_ang": ["Si–O 2.28", "F–H 1.48"]}]}, "starts_in_the_search": 9212, "doubts": ["Some of these results are doubtful; see the notes after them."], "series": ["Si(OH)₂R–OSiH₃, in which what changes is the group R on the centre", "Si(CF₃)(OH)₂–OSiH₃ with each etchant"], "structures_ang": {"the separate cluster": ["O -0.672 -0.363 -1.924", "Si -0.582 0.366 -0.479", "O -1.922 1.242 -0.221", "O -0.262 -0.714 0.657", "Si 0.284 -2.109 1.356", "C 0.923 1.573 -0.490", "F 0.806 2.540 -1.439", "F 1.084 2.221 0.695", "F 2.100 0.939 -0.737", "H -1.003 0.104 -2.707", "H -2.069 1.717 0.612", "H -0.634 -2.454 2.463", "H 0.298 -3.188 0.341", "H 1.651 -1.873 1.873"], "the reactants' complex": ["O 0.443 1.468 0.665", "Si -0.512 1.230 -0.614", "O 0.110 0.430 -1.864", "C -2.064 0.253 0.002", "F -2.701 0.876 1.035", "F -1.761 -0.997 0.449", "F -3.006 0.085 -0.967", "O -1.104 2.640 -1.127", "Si -1.617 4.190 -0.889", "F 3.548 -1.008 -0.011", "F 2.090 -0.232 1.618", "O 0.141 -3.520 -0.033", "O 0.599 -2.305 2.376", "O 1.472 -1.772 -1.662", "H 1.083 0.784 1.022", "H 0.630 -0.434 -1.762", "H -3.061 4.176 -0.558", "H -1.393 4.944 -2.143", "H -0.852 4.805 0.220", "H 2.913 -0.653 0.733", "H 0.564 -4.391 0.000", "H 0.286 -3.127 0.866", "H -0.220 -1.951 2.754", "H 1.137 -1.511 2.139", "H 2.280 -1.551 -1.155", "H 0.992 -2.430 -1.096"], "saddle 1": ["O 0.544 0.511 1.713", "Si -0.686 -0.379 1.100", "O -0.378 -1.713 0.222", "C -1.108 -1.309 2.764", "F -0.070 -2.052 3.258", "F -2.149 -2.190 2.640", "F -1.467 -0.475 3.788", "O -2.150 0.339 0.942", "Si -2.928 1.440 -0.008", "F -0.286 0.745 -0.773", "F -0.513 0.090 -3.023", "O 3.455 -0.527 -1.232", "O 1.174 -1.911 -1.957", "O 2.099 1.685 -0.296", "H 1.136 1.021 1.120", "H 0.183 -1.714 -0.601", "H -4.272 1.620 0.594", "H -2.234 2.748 -0.011", "H -3.096 0.946 -1.394", "H -0.450 0.375 -2.056", "H 3.874 -0.951 -0.467", "H 3.071 0.310 -0.879", "H 0.720 -1.324 -2.588", "H 2.011 -1.437 -1.725", "H 1.220 1.525 -0.712", "H 2.298 2.625 -0.420"], "intermediate 1": ["O 0.694 -1.343 0.203", "Si -0.776 -0.528 0.115", "O -0.845 1.015 -0.560", "C -1.062 -1.288 -1.701", "F -0.128 -0.926 -2.642", "F -1.063 -2.661 -1.731", "F -2.265 -0.931 -2.259", "O -2.165 -1.273 0.642", "Si -3.002 -1.381 2.055", "F -0.506 0.164 1.699", "F 2.359 3.213 -0.023", "O 1.528 1.796 -1.762", "O 2.805 -0.561 -1.423", "O 1.618 1.874 2.324", "H 1.146 -1.268 1.057", "H -0.860 1.738 0.087", "H -2.175 -1.988 3.127", "H -4.176 -2.251 1.803", "H -3.478 -0.048 2.501", "H 2.007 2.602 -0.792", "H 2.054 0.951 -1.727", "H 0.627 1.531 -1.456", "H 2.870 -1.112 -2.218", "H 2.067 -0.953 -0.899", "H 0.873 1.291 2.083", "H 1.855 2.337 1.496"], "saddle 2": ["O -2.204 0.676 -0.376", "Si -1.441 -0.614 0.306", "O -0.643 -0.546 1.743", "C -3.122 -1.145 1.213", "F -3.605 -0.212 2.096", "F -4.168 -1.383 0.354", "F -3.019 -2.298 1.953", "O 0.141 -0.267 -0.650", "Si 0.991 -1.324 -1.637", "F 1.083 1.883 -0.484", "F -1.453 -2.061 -0.503", "O 2.060 -0.738 1.951", "O -0.991 2.511 -2.042", "O 3.413 1.236 0.606", "H -1.747 1.282 -1.006", "H 0.348 -0.539 1.758", "H 1.353 -2.548 -0.891", "H 0.199 -1.665 -2.838", "H 2.216 -0.595 -2.035", "H 0.596 0.778 -0.541", "H 2.603 -0.046 1.495", "H 2.327 -0.696 2.881", "H -1.373 3.385 -1.869", "H -0.152 2.490 -1.529", "H 2.606 1.559 0.137", "H 3.982 0.876 -0.092"], "intermediate 2": ["O -1.617 0.587 -0.314", "Si -1.035 -0.839 0.263", "O -0.145 -0.961 1.637", "C -2.707 -1.191 1.248", "F -2.988 -0.251 2.206", "F -3.825 -1.225 0.454", "F -2.719 -2.388 1.918", "O 0.562 -0.635 -0.790", "Si 1.230 -1.715 -1.897", "F 1.786 1.386 -0.341", "F -1.256 -2.201 -0.640", "O 2.499 -0.223 1.703", "O -0.172 2.120 -2.086", "O 0.028 2.646 1.359", "H -1.120 1.103 -0.996", "H 0.823 -0.755 1.638", "H 1.473 -3.015 -1.238", "H 0.327 -1.872 -3.056", "H 2.509 -1.101 -2.318", "H 1.118 0.260 -0.601", "H 2.412 0.483 1.023", "H 2.675 0.244 2.534", "H -0.448 3.047 -2.018", "H 0.649 2.058 -1.551", "H 0.719 2.250 0.785", "H -0.780 2.186 1.078"], "saddle 3": ["O -1.751 1.276 -0.284", "Si -1.840 -0.336 -0.214", "O -1.453 -1.199 1.096", "C -3.776 -0.472 -0.036", "F -4.257 0.078 1.118", "F -4.458 0.150 -1.044", "F -4.230 -1.762 -0.037", "O 0.386 -0.336 -0.692", "Si 1.068 -0.964 -2.076", "F 1.887 0.792 0.995", "F -1.798 -1.123 -1.639", "O 0.891 -1.209 2.361", "O 4.381 0.408 0.187", "O 0.430 2.766 0.072", "H -0.905 1.799 -0.190", "H -0.547 -1.214 1.517", "H 2.530 -0.729 -2.004", "H 0.803 -2.418 -2.159", "H 0.515 -0.286 -3.271", "H 1.001 0.111 -0.027", "H 1.343 -0.419 1.968", "H 0.744 -0.987 3.293", "H 3.449 0.553 0.485", "H 4.291 -0.046 -0.663", "H 0.245 3.443 0.739", "H 1.053 2.127 0.505"], "the products' complex": ["O 1.059 2.488 -2.201", "Si 0.342 1.418 -1.144", "O 0.775 -0.185 -1.021", "C -0.967 0.946 -2.566", "F -1.887 -0.001 -2.179", "F -1.728 2.003 -2.999", "F -0.408 0.431 -3.707", "O -0.837 -1.884 0.325", "Si -2.492 -1.863 0.344", "F -0.924 1.924 -0.211", "F 1.414 1.884 0.131", "O 0.878 -1.399 2.498", "O 2.804 -0.998 0.589", "O 0.751 1.362 2.747", "H 1.807 2.988 -1.842", "H -0.331 -1.270 -0.269", "H -2.887 -2.766 1.449", "H -3.018 -0.501 0.604", "H -3.061 -2.369 -0.929", "H 2.203 -1.230 1.343", "H 0.198 -1.621 1.826", "H 1.561 -0.416 -0.460", "H 3.164 -1.844 0.282", "H 0.763 -0.432 2.654", "H -0.134 1.720 2.914", "H 0.955 1.616 1.822"]}, "notes_on_the_results": {"doubts": ["For saddle 2: the surface is so flat that the vibrations don't confirm it as a saddle."]}, "run_times": ["search by a learned potential (OrbMol-v2) plus a model of solvation (26 atoms): 668 s on 32 vCPUs (AMD EPYC).", "convergence of saddles, with the descents to their ends, by B3LYP-D4 in C-PCM water, in PySCF, 4 runs (26 atoms): 671 to 1,198 s each on 8 vCPUs (AMD EPYC, Intel Xeon).", "relaxation of the lowest candidates by B3LYP-D4 in C-PCM water, in PySCF, 5 runs (26 atoms): 114 to 917 s each on 8 vCPUs (AMD EPYC, Intel Xeon).", "vibrations by B3LYP-D4 in C-PCM water, in PySCF, 7 runs (26 atoms): 447 to 797 s each on 32 vCPUs (AMD EPYC, Intel Xeon).", "def2-TZVPD single points in PySCF, in four functionals in SMD water, and in ωB97M-V also in C-PCM and a vacuum, 8 runs (26 atoms): 455 to 817 s each on 8 vCPUs (AMD EPYC, Intel Xeon).", "search by a learned potential (OrbMol-v2) plus a model of solvation, 2 runs (12 to 14 atoms): 124 to 333 s each on 16 vCPUs (AMD EPYC).", "relaxation of the lowest candidates by B3LYP-D4 in C-PCM water, in PySCF, 5 runs (2 to 14 atoms): 12 to 361 s each on 4 vCPUs (AMD EPYC).", "vibrations by B3LYP-D4 in C-PCM water, in PySCF (14 atoms): 152 s on 16 vCPUs (AMD EPYC).", "vibrations by B3LYP-D4 in C-PCM water, in PySCF, 4 runs (2 to 12 atoms): 7 to 189 s each on 4 vCPUs (AMD EPYC).", "search by a learned potential (OrbMol-v2) plus a model of solvation, 3 runs (2 to 10 atoms): 11 to 69 s each on 4 vCPUs (AMD EPYC, Intel Xeon).", "def2-TZVPD single points in PySCF, in four functionals in SMD water, and in ωB97M-V also in C-PCM and a vacuum, 5 runs (2 to 14 atoms): 11 to 247 s each on 4 vCPUs (AMD EPYC, Intel Xeon)."]}